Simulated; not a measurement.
{"formula": "Ba2SmSbO6", "space_group": "Fm-3m", "property": "phonon spectrum", "method": {"name": "harmonic phonons by finite displacements in r²SCAN", "program": "Our DFT code for the forces and phonopy 4.13 for the interpolation, with our own scripts for the force constants and sums", "known_error": "In our tests of r²SCAN, 11 of 136 crystals with a measured structure had an imaginary mode, and in 7 crystals whose lowest mode was at 20i to 73i cm⁻¹, VASP's lay within 9 cm⁻¹ of it."}, "notes": ["The force constants are from frozen waves at 8 distinct wavevectors, on a superlattice that is at least 24 Å across.", "The LO–TO splitting is from Born charges and ε∞ found by perturbation theory in our DFT code with r²SCAN.", "The zone's boundary is listed only where a wave doubles the cell.", "The dispersion's lines are in the reciprocal axes of the conventional cell, and run from Γ up to the wave that doubles the primitive cell. At ζ = 0 the longitudinal modes have their shift for that direction.", "A negative frequency is an imaginary one.", "Our tests of these vibrations against measurement had no crystal with a partly filled 4f shell in the core.", "The values leave out spin–orbit coupling.", "The remaining notes are on the crystal's structure and ground state.", "Sm is calculated as trivalent, with its 4f electrons held in the core, so their moment and levels are left out. Its PAW file is pslibrary's, regenerated with an added f projector that was set by agreement with VASP.", "Sm's empty 4f level may really lie below the conduction band, and narrow the gap.", "The gap in r²SCAN is usually too narrow, unless a real 4f level lies inside it.", "The ground state's values with spin–orbit coupling are our DFT code's without it, plus the changes that VASP finds in r²SCAN, since our DFT code can't add it with our PAW files that hold 4f electrons in the core."], "caution": "Some of these results are doubtful; see the notes after them.", "structure": {"cell": {"a": 8.537}, "sites": [["Ba", "8c", 0.25, 0.25, 0.25], ["Sm", "4a", 0, 0, 0], ["Sb", "4b", 0.5, 0.5, 0.5], ["O", "24e", 0.267, 0, 0]], "relaxed_in": "r²SCAN", "starting_structure": "a measured one from the Crystallography Open Database"}, "values": {"has_imaginary_modes": true, "most_imaginary_frequency_cm-1": -75, "most_imaginary_at": "Γ", "highest_frequency_cm-1": 764, "optical_frequencies_at_gamma_cm-1": [-75, -75, -75, 91, 91, 91, 94, 94, 94, 189, 189, 189, 221, 221, 221, 320, 320, 320, 364, 364, 364, 587, 587, 618, 618, 618, 764], "frequencies_at_zone_boundary_cm-1": {"X": [15, 69, 69, 71, 72, 72, 107, 107, 128, 130, 178, 178, 183, 183, 191, 244, 244, 251, 325, 325, 347, 347, 403, 427, 589, 613, 615, 615, 712, 748], "L": [71, 71, 79, 79, 83, 84, 90, 105, 105, 139, 139, 177, 177, 177, 193, 198, 262, 262, 331, 331, 343, 343, 395, 416, 554, 554, 638, 638, 737, 755]}, "dispersion_cm-1": {"(ζ, 0, 0)": {"ζ = 0": [-75, -75, -75, 0, 0, 0, 91, 91, 91, 94, 94, 125, 189, 189, 221, 221, 221, 244, 320, 320, 364, 364, 364, 412, 587, 587, 618, 618, 716, 764], "ζ = 1/2": [-52, 48, 48, 82, 83, 83, 96, 96, 100, 104, 104, 154, 192, 192, 200, 234, 234, 237, 323, 323, 356, 356, 385, 417, 588, 590, 617, 617, 718, 759], "ζ = 1": [15, 69, 69, 71, 72, 72, 107, 107, 128, 130, 178, 178, 183, 183, 191, 244, 244, 251, 325, 325, 347, 347, 403, 427, 589, 613, 615, 615, 712, 748]}, "(ζ, ζ, 0)": {"ζ = 0": [-75, -75, -75, 0, 0, 0, 91, 91, 91, 94, 94, 125, 189, 189, 221, 221, 221, 244, 320, 320, 364, 364, 364, 412, 587, 587, 618, 618, 716, 764], "ζ = 1/2": [62, 69, 76, 82, 85, 93, 98, 100, 108, 119, 139, 160, 170, 195, 196, 224, 243, 265, 325, 328, 347, 348, 399, 414, 554, 592, 615, 638, 732, 752], "ζ = 1": [15, 69, 69, 71, 72, 72, 107, 107, 128, 130, 178, 178, 183, 183, 191, 244, 244, 251, 325, 325, 347, 347, 403, 427, 589, 613, 615, 615, 712, 748]}, "(ζ, ζ, ζ)": {"ζ = 0": [-75, -75, -75, 0, 0, 0, 91, 91, 91, 94, 94, 125, 189, 189, 221, 221, 221, 244, 320, 320, 364, 364, 364, 412, 587, 587, 618, 618, 716, 764], "ζ = 1/4": [-6, 52, 52, 57, 57, 79, 87, 87, 91, 111, 111, 126, 187, 187, 212, 230, 242, 242, 322, 322, 358, 358, 379, 416, 568, 568, 630, 630, 724, 761], "ζ = 1/2": [71, 71, 79, 79, 83, 84, 90, 105, 105, 139, 139, 177, 177, 177, 193, 198, 262, 262, 331, 331, 343, 343, 395, 416, 554, 554, 638, 638, 737, 755]}}, "density_of_states": {"bin_width_cm-1": 40, "percent_of_modes": [1, 13, 15, 9, 10, 5, 6, 0, 13, 2, 5, 0, 0, 1, 5, 7, 0, 0, 6, 0], "percent_imaginary": 0.8}, "mean_frequency_cm-1": null, "zero_point_energy_meV_per_atom": null, "vibrational_entropy_J_per_K_mol_atoms": null, "isochoric_heat_capacity_J_per_K_mol_atoms": null}, "ground_state": {"method": "r²SCAN", "program": "our DFT code", "energy_above_hull_meV_per_atom": 0, "magnetic_order_without_4f_moments": "none"}, "notes_on_the_results": {"notes": ["There are imaginary modes at 3 of the 8 wavevectors that were calculated. The lowest calculated mode is 75i cm⁻¹ at Γ. It has 100% of its kinetic energy on O. O moves furthest. So the crystal would distort at 0 K, unless zero-point motion prevents it. Heat can make such a structure stable, which harmonic phonons can't show.", "The optical frequencies at Γ are without the shift of the longitudinal modes, which takes none above the highest.", "The sums over the modes don't count as values, since they need every mode to be real. With every imaginary mode, which is 0.8% of all, taken as a real one of the same size, the sums over the zone give a mean frequency of 283 cm⁻¹, a zero-point energy of 52.7 meV per atom, and at 298 K an entropy of 27.2 and a heat capacity of 20.6 J/(K·mol of atoms). The lowest gap in the spectrum runs from 268 to 320 cm⁻¹."]}, "run_times": {"this_property": ["Our DFT code, r²SCAN single point, 27 runs: from 7 s (10 atoms, 4×4×4 k-mesh) to 66 s (40 atoms, 16 k-points) on 4 vCPUs, summing to 15 min.", "Our DFT code, r²SCAN single point, 11 runs (40 atoms, 16 k-points): 12 to 49 s each on 16 vCPUs, summing to 4.9 min.", "Our DFT code, r²SCAN DFPT permittivity and Born charges with their ground state (10 atoms, 4×4×4 k-mesh, 4×4×4 k-mesh for the field's response in a reduced basis, 8×8×8 k-mesh for the sum of the electric susceptibility): 39 s on 4 vCPUs (AMD EPYC 9R45).", "phonopy, phonon spectrum and thermal properties from given force constants (10 atoms): 3 s on 4 vCPUs (AMD EPYC).", "phonopy, phonon density of states from given force constants (10 atoms): 3 s on 4 vCPUs (AMD EPYC).", "phonopy, phonon dispersion from given force constants (10 atoms): 2 s on 4 vCPUs (AMD EPYC).", "Together these used 2.4 vCPU-hours."]}}